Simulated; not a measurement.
{"formula": "CaRh4P3", "space_group": "P4/mmm", "property": "plasma frequency and Fermi velocity", "method": {"name": "r²SCAN", "program": "The DFT code and BoltzTraP2 26.3.1", "known_error": "In our tests on 28 metals, its plasma frequencies missed the measured ones by 13% in the median and were mostly too high, most of all in the magnets Fe and FeSn, at 1.7 and 2.6 times the measured."}, "notes": ["BoltzTraP2 interpolated the bands from 1014 irreducible k-points. The sums over the Fermi surface are at 300 K, without spin–orbit coupling. The plasma frequency is Drude's, unscreened. All electrons are taken to have one mean free path λ, which isn't calculated. Correlations that make electrons heavier are left out."], "values": {"plasma_frequency_eV": 3.45, "rms_fermi_velocity_1e5_m_per_s": 4.32, "resistivity_times_mean_free_path_1e-16_ohm_m2": 20.9, "lowest_plasma_frequency_eV": 3.4, "highest_plasma_frequency_eV": 3.54, "resistivity_times_mean_free_path_along_best_axis_1e-16_ohm_m2": 19.2, "resistivity_times_mean_free_path_along_worst_axis_1e-16_ohm_m2": 21.8}, "structure": {"cell": {"a": 3.962, "c": 7.624}, "sites": [["Ca", "1a", 0, 0, 0], ["Rh", "4i", 0, 0.5, 0.3167], ["P", "1b", 0, 0, 0.5], ["P", "2h", 0.5, 0.5, 0.1535]], "relaxed_in": "r²SCAN", "starting_structure": "a calculated one from the Alexandria database"}, "ground_state": {"method": "r²SCAN", "program": "dft", "energy_above_hull_meV_per_atom": 5, "magnetic_order": "none"}, "notes_on_the_results": {"notes": ["The plasma frequency is 3.40 eV in the ab plane and 3.54 along c, with a root mean square of 3.45. On their own k-mesh, these sums have 0.36 states per eV and atom at the Fermi level.", "The resistivity times λ is 21.8 × 10⁻¹⁶ Ω m² in the ab plane and 19.2 along c, with a harmonic mean of 20.9."]}, "run_times": {"this_property": ["r²SCAN single point with band energies, 2 runs (8 atoms, 384 k-points): 12 s (bands at 72 k-points) and 17 s (bands at 168 k-points) on 4 vCPUs (AMD EPYC).", "r²SCAN single point with band energies, 5 runs (8 atoms, 384 k-points): from 7 s (bands at 405 k-points) to 13 s (bands at 1,014 k-points) on 16 vCPUs (AMD EPYC), summing to 45 s.", "BoltzTraP2, band interpolation and Boltzmann transport, 4 runs (8 atoms, 5 bands): from 5 s (168 irreducible k-points) to 11 s (1,014 irreducible k-points) on 4 vCPUs (AMD EPYC), summing to 31 s.", "Together these used 16 vCPU-minutes."]}}